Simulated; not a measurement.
{"formula": "LiAgV2O4F4", "space_group": "P2/c", "property": "Seebeck coefficient against doping and temperature", "of": {"carriers": "holes"}, "method": {"name": "Boltzmann equation at a constant relaxation time, on r²SCAN's bands with spin–orbit coupling", "program": "The DFT code and BoltzTraP2 26.3.1", "known_error": "In our only tests with gaps over 1 eV in r²SCAN, on three oxides and TiCoSb, whose gaps reach 2.2 eV, it fell short of all 14 measured coefficients, typically by a third. Our checks add no k-points between the lines that a note describes, so a value can occasionally be off by several times what they show, above all where many bands cross near an edge, as in a supercell."}, "notes": ["Each mass is that of one parabolic band with as many holes and the same conductivity or Seebeck coefficient.", "While one sign of carrier conducts, the coefficient depends on how the relaxation time changes with energy, and not on its length. The second set of values has scattering in proportion to the density of states, which in doped crystals missed measurements by more, nearly always falling short, and sometimes had the wrong sign.", "Doping only moves the Fermi level in the static crystal's bands, which is crude at 10²¹ per cm³. Phonon drag and polarons are left out, and whether the crystal can be so doped or so heated isn't calculated.", "The remaining notes are on the crystal's structure and ground state.", "r²SCAN puts Cu's and Ag's filled d levels too high, so such a compound's gap is typically 0.8 to 1.5 eV too narrow, and can close."], "caution": "Some of these results are doubtful; see the notes after them.", "values": {"net_doping_per_cm3": [1e+18, 1e+19, 1e+20, 1e+21], "seebeck_coefficient_microvolt_per_K": {"300 K": [805, 607, 408, 209], "600 K": [871, 672, 474, 277], "900 K": [900, 704, 506, 308]}, "seebeck_coefficient_with_scattering_by_density_of_states_microvolt_per_K": {"300 K": [819, 621, 422, 223], "600 K": [902, 704, 505, 309], "900 K": [932, 736, 538, 339]}, "seebeck_coefficient_by_axis_microvolt_per_K": {"best conducting": {"300 K": [828, 630, 431, 231], "600 K": [886, 688, 489, 291], "900 K": [909, 713, 514, 315]}, "second": {"300 K": [763, 564, 365, 163], "600 K": [828, 630, 432, 235], "900 K": [873, 677, 479, 282]}, "third": {"300 K": [819, 621, 423, 225], "600 K": [862, 664, 465, 266], "900 K": [878, 682, 483, 283]}}, "conductivity_over_relaxation_time_1e18_per_ohm_m_s": {"300 K": [0.00091, 0.009, 0.09, 0.83], "600 K": [0.00065, 0.0065, 0.065, 0.63], "900 K": [0.00058, 0.0058, 0.058, 0.57]}, "conductivity_over_relaxation_time_by_axis_1e18_per_ohm_m_s": {"best conducting": {"300 K": [0.0017, 0.017, 0.17, 1.6], "600 K": [0.0014, 0.014, 0.14, 1.4], "900 K": [0.0013, 0.013, 0.13, 1.3]}, "second": {"300 K": [0.00095, 0.0095, 0.093, 0.79], "600 K": [0.00048, 0.0048, 0.048, 0.44], "900 K": [0.00036, 0.0036, 0.036, 0.34]}, "third": {"300 K": [0.0001, 0.001, 0.01, 0.097], "600 K": [7.7e-05, 0.00077, 0.0076, 0.074], "900 K": [6.4e-05, 0.00063, 0.0063, 0.062]}}, "undoped_seebeck_coefficient_microvolt_per_K": {"900 K": -239}, "undoped_seebeck_coefficient_with_scattering_by_density_of_states_microvolt_per_K": {"900 K": -169}, "undoped_seebeck_coefficient_by_axis_microvolt_per_K": {"best conducting": {"900 K": -230}, "second": {"900 K": -278}, "third": {"900 K": -209}}, "undoped_conductivity_over_relaxation_time_1e18_per_ohm_m_s": {"900 K": 3.8e-05}, "undoped_conductivity_over_relaxation_time_by_axis_1e18_per_ohm_m_s": {"best conducting": {"900 K": 8.5e-05}, "second": {"900 K": 2.4e-05}, "third": {"900 K": 4e-06}}, "undoped_carriers_of_each_sign_per_cm3": {"900 K": 2.5e+16}, "fermi_level_below_the_valence_band_top_eV": {"300 K": [-0.2, -0.14, -0.08, -0.02], "600 K": [-0.44, -0.32, -0.2, -0.08], "900 K": [-0.69, -0.51, -0.33, -0.15]}, "conductivity_mass_in_electron_masses": {"300 K": [31, 31, 31, 34], "600 K": [43, 43, 43, 45], "900 K": [48, 48, 48, 49]}, "seebeck_mass_in_electron_masses": {"300 K": [11, 11, 11, 10], "600 K": [9.3, 9.3, 9.3, 9.1], "900 K": [7.9, 7.9, 7.9, 7.8]}, "highest_power_factor_over_relaxation_time_1e10_W_per_m_K2_s": {"300 K": 3.7, "600 K": 4.8, "900 K": 5.4}, "doping_at_that_power_factor_per_cm3": {"300 K": 1e+21, "600 K": 1e+21, "900 K": 1e+21}, "seebeck_coefficient_at_that_power_factor_microvolt_per_K": {"300 K": 209, "600 K": 277, "900 K": 308}, "gap_of_these_bands_eV": 1.95}, "structure": {"cell": {"a": 9.859, "b": 5.718, "c": 4.856, "beta": 91.04}, "sites": [["Li", "2e", 0, 0.162, 0.25], ["Ag", "2f", 0.5, 0.1863, 0.25], ["V", "4g", 0.2477, 0.3312, 0.7483], ["O", "4g", 0.3255, 0.4057, 0.4394], ["O", "4g", 0.3514, 0.1404, 0.8755], ["F", "4g", 0.1147, 0.1408, 0.5987], ["F", "4g", 0.1237, 0.3753, 0.0502]], "relaxed_in": "r²SCAN", "starting_structure": "a measured one from the Crystallography Open Database"}, "ground_state": {"method": "r²SCAN", "program": "dft", "energy_above_hull_meV_per_atom": 0, "magnetic_order": "none"}, "notes_on_the_results": {"notes": ["The holes are so heavy that they may hop rather than move in bands, which the calculation assumes.", "The bands have a gap of 1.95 eV, against a gap of 1.99 eV without spin–orbit coupling.", "Within 0.3 eV of their top, the valence bands have maxima at a point near k = (0, 0.29, 0.11) (one valley), at the zone-boundary point k = (0, 0, 0.5) (one valley, 0.07 eV lower), at the zone-boundary point k = (0.5, 0.5, 0) (one valley, 0.07 eV lower), at the zone-boundary point k = (0.5, 0.5, −0.5) (one valley, 0.15 eV lower) and further off at other points. Here k is in the reciprocal axes of the conventional cell. Valleys with a barrier of under 15 meV between them count as one. Where two bands cross, the interpolation can make the crossing look like a valley.", "The sums count the calculated bands' states within 1.2 eV of the band edges, with BoltzTraP2's limit on the Fermi function's argument (fd._FD_XMAX) set to 60. For the second set, our script finds the mean squared velocity at each energy in bins of 0.005 meV, on up to eight randomly shifted k-meshes.", "BoltzTraP2 interpolated the bands from 246 k-points that symmetry leaves distinct, and misses further points near the edges by about 1 meV. The crystal's lattice planes lie up to 9.9 Å apart, so each k-point near a band edge was put on a line of 12 across the zone, at right angles to those planes. As a check, the sums were repeated with lines of half as many, and with a Fourier series that is smoother from one line to the next, each time with other random shifts. That changes the given tables of Seebeck coefficients and conductivities by 5% or less, with a coefficient's size taken as at least 86 μV/K and at most 500.", "The undoped values hang on the gap, and the coefficient above all on the assumption that electrons and holes have the same relaxation time. At 900 K they hold only for a perfect crystal, since a real one's defects can outnumber so few carriers. At 300 and 600 K so few carriers cross the gap that they aren't given.", "The values without an axis are for grains of all orientations side by side. In so low a symmetry the axes are the conductivity's principal ones, which are found anew at each doping and temperature. It can conduct under 5% as well along the third as it does at best, so the coefficient there is of little use.", "The highest power factor is sought among the dopings of 10¹⁷ to 10²¹ per cm³ that give the coefficient the carriers' own sign, and leave the Fermi level within 0.5 eV of the gap. At 300, 600 and 900 K it is still rising at one of those limits."]}, "run_times": {"this_property": ["r²SCAN+SOC single point with band energies, 2 runs (24 atoms, 36 k-points): 39 s (bands at 48 k-points) and 64 s (bands at 60 k-points) on 16 vCPUs (Intel Xeon).", "r²SCAN+SOC single point with band energies (24 atoms, 36 k-points, bands at 180 k-points): 5.2 min on 16 vCPUs (Intel Xeon).", "BoltzTraP2, band interpolation and Boltzmann transport, 3 runs (24 atoms, 20 bands): from 17 s to 17 s (both of those: 246 irreducible k-points) on 4 vCPUs (AMD EPYC), summing to 51 s.", "BoltzTraP2, band interpolation and search for valleys (24 atoms, 20 bands, 72 irreducible k-points): 2 s on 4 vCPUs (AMD EPYC).", "Together these used 1.9 vCPU-hours."]}}